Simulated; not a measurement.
{"formula": "Li3PmTb2Se6", "space_group": "C2/m", "property": "refractive index and optical absorption", "method": {"name": "r²SCAN by independent particles, moved to HSE06's gap, without excitons, local fields, phonons or spin–orbit coupling", "program": "our DFT code", "known_error": "We have no test with 4f electrons held in the core, and in our tests on 54 other crystals with direct gaps over 1.2 eV, it missed the refractive index measured below the gap by 3% on average."}, "notes": ["The 4f electrons of Pm and Tb are held in the core, so every transition from or to them is missing, and the real crystal can absorb light below these onsets.", "The onsets share the error of HSE06's gap. In our tests on six semiconductors with 4f electrons in the core, HSE06's gap was narrower than the measured one, mostly an edge of absorption, by 0.35 eV on average and by up to 0.6.", "Coordinates of k are in the reciprocal axes of the conventional cell.", "The remaining notes are on the crystal's structure and ground state.", "Pm and Tb are calculated as trivalent, with their 4f electrons held in the core, so those moments and levels are left out. Their PAW files are pslibrary's, regenerated with an added f projector that was set by agreement with VASP.", "The gap in r²SCAN is typically 20 to 30% too narrow, by our tests."], "caution": "Some of these results are doubtful; see the notes after them.", "structure": {"cell": {"a": 7.113, "b": 12.322, "c": 6.923, "beta": 110.01}, "sites": [["Li", "2a", 0, 0, 0], ["Li", "4g", 0, 0.3316, 0], ["Pm", "2d", 0, 0.5, 0.5], ["Tb", "4h", 0, 0.1665, 0.5], ["Se", "4i", 0.2456, 0, 0.7543], ["Se", "8j", 0.2461, 0.1696, 0.2467]], "relaxed_in": "r²SCAN", "starting_structure": "a calculated one from the Alexandria database"}, "values": {"refractive_index_at_long_wavelengths": 2.48, "electronic_permittivity": 6.16, "refractive_index_at_589_nm": 2.67, "refractive_index_at_589_nm_by_polarisation": {"perpendicular to the ab plane": 2.56, "along a": 2.71, "along b": 2.71}, "birefringence_at_long_wavelengths": 0.111, "birefringence_at_589_nm": 0.15, "abbe_number": null, "onset_of_direct_absorption_at_1_per_μm_eV": 3.34, "onset_above_band_gap_eV": 1.09, "onset_of_direct_absorption_at_10_per_μm_eV": 3.41, "direct_absorption_at_589_nm_per_μm": 0, "efficiency_of_an_ideal_solar_cell_0.5_μm_thick_by_direct_absorption_percent": 1.4}, "ground_state": {"method": "r²SCAN", "program": "our DFT code", "energy_above_hull_meV_per_atom": 1, "magnetic_order_without_4f_moments": "none"}, "notes_on_the_results": {"notes": ["Every transition is moved up by 0.44 eV, which makes the least direct gap 2.83 eV, as in HSE06. The band gap in HSE06 is 2.25 eV, and without phonons nothing is absorbed between the two.", "The transition across r²SCAN's least direct gap, at the zone-boundary point k = (0.5, 0.5, −0.5), is forbidden or nearly so: its Kane energy 2|p|²/m is under 0.01 eV. The first transition at that point whose mean Kane energy is 1 eV or more lies 0.55 eV higher.", "Direct absorption that is under 1 per μm, but can still matter in a thick piece, begins at the least direct gap of 2.83 eV.", "The polarisations' onsets lie close together: their spread, from where one reaches 1 per μm to where all do, is 0.02 eV.", "Up to 10 eV, the mean ε₂, smoothed by 0.1 eV, has peaks of 12 at 3.9 eV and 11 at 6.3 eV.", "The mean index rises by 0.1682 from 656 to 486 nm, for an Abbe number of 9.9, which doesn't count, since with phonons the crystal would absorb some of that light across its indirect gap.", "Sunlight (AM1.5G) offers 9.8 mA/cm² above the band gap of 2.25 eV, of which a film 500 nm thick on a mirror, with no reflection at its front, absorbs 0.8 by direct transitions. With only the radiative loss of a perfect absorber with that gap, a film's efficiency would be 1.4%. With so indirect a gap a real film also absorbs with a phonon's help, as silicon does, and could be far more efficient."]}, "run_times": {"this_property": ["Our DFT code, HSE06 single point with band energies (12 atoms, 36 k-points, bands at 3 k-points): 1.9 min on 16 vCPUs (Intel Xeon).", "Our DFT code, r²SCAN single point with independent-particle optics (12 atoms, 4×4×4 k-mesh, 137 bands, k·p interpolation between the k-points): 1.9 min on 4 vCPUs (Intel Xeon).", "Our DFT code, r²SCAN single point with independent-particle optics (12 atoms, 4×4×4 k-mesh, 1 k-point for the optics, 36 empty bands): 26 s on 4 vCPUs (Intel Xeon).", "Together these used 40 vCPU-minutes."]}}